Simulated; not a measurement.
{"material": "amorphous Si₆₈H₃₂ at 1.842 g/cm³", "family": "covalent amorphous films", "design": {"base": "Si", "second": "H", "second_percent": 32, "third": null, "third_percent": 0, "fourth": null, "fourth_percent": 0, "packing": 85}, "nominal_atomic_percent": {"H": 32.0, "Si": 68.0}, "method": "Learned potentials (NEPs) cooled 6 melts of about 131 atoms (starting temperature 2200 to 2400 K) at 4.8 to 21 K/ps, at the design's density. Of several coolings of each, the amorphous one of lowest energy was annealed by the learned potential PET-MAD. The amorphous ones were 6 from NEP89. r²SCAN+rVV10 then relaxed each glass's atoms at 0 K. Springs hindered gas molecules from forming while it was hot, and where there is Si they also hinder any O from bonding to C or H. The density is an input. So fast a quench leaves far more dangling bonds than a real film has, and the composition may really crystallise or unmix. VASP then calculated the cells in r²SCAN+rVV10 at one k-point, without spin. A cell counts as relaxed if no force is over 0.15 eV/Å. A learned potential proposes how the ions follow a strain or a field, and directions in which it slides are pinned. That can leave one cell's modulus a fifth too high. The moduli are Voigt's averages, an upper bound. Neighbours are counted within 0.4 Å of the sum of their covalent radii but not across four-membered rings, and their means are over the atoms other than hydrogen. The mean bond length averages each kind of bond's median, and leaves out bonds to hydrogen. The formation energy is from the elements' crystals and molecules, whose runs had their own cutoff and k-meshes, with no correction. The electrons' responses are plain r²SCAN's. The spectrum is of independent electrons on a finer mesh, with the empty bands raised by HSE06's shift. The index is at 633 nm, from ε∞ in a finite field, with that spectrum's dispersion. A defect's absorption can pull a cell's index below √ε∞.", "check_against_measurements": {"summary": "Against measurements on deposited films, at their measured densities, this method's mean error, and its root-mean-square error in a change, were: Young's modulus 15% high and 31% (9 cases, and 4 with no value); index 31% high and 76% (10 cases, and 7 with no value); dielectric constant κ 4% low and 23% (13 cases, and 1 with no value). Over amorphous materials of all sorts, they were 1% high and 2% for 50 bond lengths, and 1% high and 13% for 53 coordination numbers. The index did no better than predicting no change. No formation energy or thermal conductivity was compared.", "properties": {"Young's modulus": {"bar": "missed, with an error in a change of 31%, against a bar of 22% and 143% for predicting no change", "least_change_taken_as_resolved": "37%"}, "dielectric constant κ": {"bar": "missed, with an error in a change of 23%, against a bar of 15% and 40% for predicting no change", "least_change_taken_as_resolved": "27%"}, "mean bond length": {"bar": "missed, with an error in a change of 2.7% among films, against a bar of 2% and 22% for predicting no change", "least_change_taken_as_resolved": "4%"}, "mean coordination number": {"bar": "missed, with an error in a change of 13% (15% among films), against a bar of 10% and 69% for predicting no change", "least_change_taken_as_resolved": "17%"}}, "failed": {"refractive index": "an error in a change of 76%, against a bar of 3.5% and 18% for predicting no change"}}, "caution": "Some of these results are doubtful; see the notes after them.", "density_g_per_cm3": {"mean": 1.842, "standard_error": 0.0, "cells": 6}, "youngs_modulus_gpa": {"mean": 57.377, "standard_error": 0.973, "cells": 6}, "mean_coordination": {"mean": 3.987, "standard_error": 0.005, "cells": 6}, "mean_bond_length_angstrom": {"mean": 2.356, "standard_error": 0.004, "cells": 6}, "formation_energy_ev_per_atom": {"mean": 0.19, "standard_error": 0.008, "cells": 6}, "pressure_gpa": {"mean": -0.06, "standard_error": 0.297, "cells": 6}, "reuss_lower_bound_on_youngs_modulus_gpa": 50.33, "neighbours": {"H": {"Si": {"number": 1.02, "median_distance_angstrom": 1.493}}, "Si": {"H": {"number": 0.48, "median_distance_angstrom": 1.493}, "Si": {"number": 3.507, "median_distance_angstrom": 2.356}}}, "notes_on_the_results": {"known_limit": "A later test found that the cells of amorphous Si₆₈H₃₂ at 1.842 g/cm³ (a packing of 85) have partly unmixed. On average, Si is 88% of the atoms in a cell's richer half and 50% in the other, where a random mix would give about 75% and 61%. The means over the cells may therefore depend on their size, and needn't be a uniform film's. ", "remarks": ["Cell 1 gave no response to a field. Its gap in r²SCAN is under 0.25 eV, which is too narrow for a finite field.", "Cell 2 gave no response to a field. Its ε∞ was very uneven or far too large, as a level in the gap can make it, and is left out.", "Cell 4 gave no response to a field. Its gap in r²SCAN is under 0.25 eV, which is too narrow for a finite field.", "HSE06's highest filled and lowest empty levels at Γ, which may be a defect's, lie 0.40, 2.23, 2.02, 0.40 eV apart in the cells. It puts the six levels on each side of the gap 0.41 eV further apart, on average, than r²SCAN does."]}, "run_times": ["melt and quenches on learned NEPs in LAMMPS, and an anneal on PET-MAD-S 1.6, 6 runs (131 to 132 atoms): 2,768 to 7,304 s each on 4 vCPUs (AMD EPYC, Intel Xeon).", "r²SCAN+rVV10 relaxation in VASP, 6 runs (131 to 132 atoms): 232 to 776 s each on 16 vCPUs (AMD EPYC, Intel Xeon).", "r²SCAN response to a field in VASP, with no result, 2 runs: 47 to 70 s each on 16 vCPUs (AMD EPYC, Intel Xeon).", "r²SCAN+rVV10 elastic constants in VASP, 6 runs (131 to 132 atoms): 637 to 1,149 s each on 16 vCPUs (AMD EPYC, Intel Xeon).", "HSE06 levels in VASP, 4 runs (131 atoms): 90 to 127 s each on 16 vCPUs (AMD EPYC, Intel Xeon).", "r²SCAN optical spectrum in VASP, 4 runs (131 atoms): 322 to 640 s each on 16 vCPUs (AMD EPYC, Intel Xeon).", "r²SCAN response to a field in VASP, 2 runs (131 atoms): 432 to 1,283 s each on 16 vCPUs (AMD EPYC, Intel Xeon).", "r²SCAN+rVV10 force constants in VASP, 2 runs (131 atoms): 404 to 622 s each on 16 vCPUs (AMD EPYC, Intel Xeon)."]}